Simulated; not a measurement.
{"formula": "ScRhGe", "space_group": "P-62m", "property": "optical response and colour of a metal", "method": {"name": "r²SCAN", "program": "dft", "known_error": "In our tests on 21 metals, its reflectance near 633 nm missed the measured one by 4 percentage points in the median, but by 19 to 28 in copper, TiN and AuAl₂, and in an earlier test by 38 in VN."}, "notes": ["The spectrum is that of independent particles, without local fields or spin–orbit coupling. The free electrons' damping isn't calculated, but taken as 0.1 eV. The transitions between bands are smeared by 0.1 eV, and their lifetimes, which would smooth peaks and dips, are left out.", "A reflectance is a flat surface's at normal incidence, and the colour is that of its mirror reflection in daylight. They and ε are means over polarisations. The film is free-standing and has that mean ε, and the sunlight is AM1.5G. The sphere is far smaller than the wavelength, and a value for a range is a mean over photon energy. The dip is the lowest clear local minimum from 390 to 750 nm, and its place is only rough.", "The lowest plasmon is taken as the first energy at which ε₁ rises through zero with an ε₂ under 2, or under 5 if that zero is sharp. The strongest peak of energy loss can lie far higher."], "caution": "Some of these results are doubtful; see the notes after them.", "structure": {"cell": {"a": 6.669, "c": 3.831}, "sites": [["Sc", "3f", 0.4189, 0, 0], ["Rh", "3g", 0.7564, 0, 0.5], ["Ge", "1a", 0, 0, 0], ["Ge", "2d", "1/3", "2/3", 0.5]], "relaxed_in": "r²SCAN", "starting_structure": "a calculated one from the Materials Project"}, "values": {"unscreened_plasma_energy_of_free_electrons_eV": 4.07, "least_unscreened_plasma_energy_over_polarisations_eV": 1.55, "polarisation_of_plasmon_and_onset": "along c", "lowest_plasmon_eV": 7.51, "interband_onset_eV": null, "reflectance_percent": {"450 nm": 48, "550 nm": 44, "633 nm": 46, "650 nm": 46}, "permittivity_at_633_nm": {"ε1": 5.1, "ε2": 12}, "dip_in_reflectance": {"wavelength_nm": 520, "reflectance_percent": 43}, "interband_ε2": {"0.5 eV": 23, "0.75 eV": 17, "1 eV": 29, "1.25 eV": 29, "1.5 eV": 19, "2 eV": 12, "3 eV": 18, "5 eV": 8.4}, "colour_CIELAB": {"L*": 72, "a*": 3, "b*": -4, "C*": 5}, "sunlight_absorbed_by_an_opaque_piece_percent": 45, "daylight_through_a_10_nm_film_percent": 30, "width_of_hyperbolic_range_eV": 0.5, "absorption_of_a_small_sphere_in_water_um2_per_um3": {"400 to 700 nm": 14, "700 to 1350 nm": 5.5}, "mean_interband_ε2_from_800_to_2500_nm": 24}, "ground_state": {"method": "r²SCAN", "program": "dft", "energy_above_hull_meV_per_atom": 0, "magnetic_order": "none"}, "notes_on_the_results": {"notes": ["The free electrons' plasma energy is 4.07 eV (1.6 across c and 6.7 along c). The plasmon is given for light polarised along c, where the crystal conducts best. That polarisation's ε₁ first rises through zero at 2.28 eV, but with an ε₂ of 7.0 that is too damped to count as a plasmon. The lowest zero that is sharp, or has little loss, is the plasmon at 7.51 eV. By axis, the lowest plasmons are: none under 8 eV (a zero at 0.23 eV is too damped) across c and 7.51 eV (a zero at 2.28 eV is too damped) along c.", "Up to 8 eV, the mean ε₂ of the transitions between bands has local peaks of 28 at 1.2 eV, 20 at 2.8 eV and 12 at 4.4 eV. For light polarised along c, the ε₂ of the transitions between bands is already over 1 at 0.3 eV, the lowest energy that is looked at, so no onset is given. A clear window, in which it stays under 1 just above the plasmon, is looked for only where the plasmon lies under 5 eV.", "At 633 nm, by axis, ε is 9.7 + 14i across c and −4.1 + 8.4i along c. Depending on the polarisation, it reflects 42% across c and 52% along c, a contrast of 10 points.", "Between 0.5 and 5 eV, a small sphere of it in water absorbs with its most prominent peak at 3.91 eV, where its cross-section for each volume is 43 μm² per μm³ and ε is −1.3 + 7.4i for the polarisation that absorbs most. By 5 eV that cross-section has risen further, to 58. The sphere's plasmon needs ε₁ near −3.5 and a small ε₂.", "From 0.43 eV to 0.93 eV the crystal is hyperbolic: ε₁ is negative for one polarisation and positive for another, and in both larger in size than ε₂. The loss matters least at 0.72 eV, where ε is 34 + 19i across c and −82 + 26i along c. Its lower end is set by the positive ε₁, where ε is 20 + 20i across c. Its upper end is set by the positive ε₁, where ε is 34 + 34i across c.", "Its free electrons move almost only along one direction. Such a metal often opens a gap by a Peierls distortion, which needs a larger cell or less symmetry than the relaxation allows."]}, "run_times": {"this_property": ["r²SCAN single point with independent-particle optics (9 atoms, 539 k-points, 75 empty bands): 48 min on 4 vCPUs (AMD EPYC)."]}}